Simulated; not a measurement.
{"subject": "α-Ga₂O₃ with Al on 6.25% of the Ga sites (2.6×10²¹ cm⁻³)", "series": ["Dopants on 6.25% of the Ga sites of α-Ga₂O₃ (2.6×10²¹ cm⁻³)", "Al on Ga in α-Ga₂O₃"], "host": {"name": "α-Ga₂O₃", "space_group": "R-3c", "conventional_vectors_ang": {"a": [4.986, 0.0, 0.0], "b": [-2.493, 4.318, 0.0], "c": [0.0, 0.0, 13.444]}, "about": "Its lattice was relaxed beforehand in our DFT code, with r²SCAN.", "conduction_edge_at": "Γ", "valence_edge_at": "0.45 of the way from Γ to X"}, "cell": {"about": "One neutral dopant in a periodic cell with the undoped lattice, so the dopants form an ordered array, all of them substitutional, with no pairs, clusters or compensating defects. It doesn't show whether so much can be dissolved, or how much of it would be active in a real sample. In particular, one neutral dopant can't form a negative DX centre by taking another's electron.", "formula": "Ga15O24Al", "nearest_dopants_apart_ang": 7.3, "vectors_ang": [[0.0, -5.757, -4.481], [-4.986, -2.878, 4.481], [-4.986, 2.878, -4.481]]}, "structure": {"method": "r²SCAN in VASP 6.6.1 (our patched build), on a k-mesh of 4×4×4, shifted off Γ, with our own optimiser. PBEsol first relaxed 6 starts with no symmetry in a cell of 80 atoms: the dopant on its site, with its neighbours moved out or in, with a bond broken in either of two ways, and shaken. r²SCAN then relaxed the lowest few there, each with the symmetry that it nearly had, and the best once more with no symmetry and a bond stretched. The lowest, and up to three others that might be lower at this concentration, were then relaxed in this cell. A form with less symmetry is taken only if it's lower by about 0.03 eV. In r²SCAN, a dopant whose valence differs from the replaced atom's began with a moment, and unless one is given lost it, or was lower without it. A hybrid's own relaxation, which wasn't run, might trap a carrier that this leaves free.", "site": "Ga site, beside 6 O", "point_group": "3", "keeps_the_site's_symmetry": true, "dopant's_move_ang": 0.06, "bonds_ang": ["O 1.882", "O 1.882", "O 1.882", "O 1.989", "O 1.989", "O 1.989"], "the_replaced_atom's_bonds_ang": ["O 1.927", "O 1.927", "O 1.927", "O 2.071", "O 2.071", "O 2.071"], "atoms_near_the_dopant_ang": ["Al 0.000 0.000 0.000", "O -1.669 0.126 -0.860", "O 0.726 -1.508 -0.860", "O 0.943 1.383 -0.860", "O -0.755 -1.276 1.326", "O 1.482 -0.016 1.326", "O -0.727 1.292 1.326", "Ga 0.000 0.000 2.782", "Ga 0.002 -2.863 0.531", "Ga 2.478 1.432 0.531", "Ga -2.480 1.430 0.531", "Ga -2.476 -1.420 -1.691", "Ga 2.468 -1.434 -1.691", "Ga 0.008 2.854 -1.691", "O -1.509 -2.886 -0.893", "O 3.254 0.136 -0.893", "O -1.745 2.750 -0.893", "O 1.740 -0.128 -3.127", "O -0.759 1.571 -3.127", "O -0.981 -1.443 -3.127", "Ga -2.488 -1.443 2.184", "Ga 2.494 -1.433 2.184", "Ga -0.006 2.876 2.184"]}, "lattice_strain": {"method": "r²SCAN in VASP 6.6.1 (our patched build): the doped cell's stress, less the undoped cell's and corrected for the plane waves' cutoff and the forces left on its atoms, over the host's stiffness. This is the strain that would free the cell, to first order, averaged over the dopant's orientations. It includes the free carriers' own effect. The bands below are at the undoped lattice, and the gap's further change is the undoped host's under this strain, in r²SCAN.", "known_error": "Against measured lattices, for 17 dopants in Si, Ge, diamond, GaAs, GaSb and two oxides, the median error in the strain over the dopants' density was 0.25 Å³, or 9%, with every sign right, which passed our check. In those oxides, Nb's in SrTiO₃ was 1% too large, and Sn's in In₂O₃ 37% too small. It has no layered host.", "mean_linear_strain_percent": -0.264, "by_axis_percent": {"across c": -0.291, "along c": -0.209}, "linear_strain_over_the_dopants'_density_ang3": -1.02, "gap's_further_change_eV": 0.09}, "bands": {"method": "Each method is a self-consistent run in VASP 6.6.1 (our patched build) on the structure above, with a Gaussian smearing of 0.08 eV and no spin–orbit coupling. Our own script unfolds its orbitals by projecting them on the host's Bloch states. A doped cell's band edge is where most of the weight of the host's edge state has gone, so the dopant's own states may lie in the gap beyond it. Where the dopant splits degenerate states, an edge or valley is the mean of those that fold onto one k-point of the cell. Changes are from the same cell with no dopant, and an edge's own shift is against the mean potential at the cores of the host's atoms beyond the dopant's neighbours. A share on an atom is that of the weight within all the atoms' spheres. Carriers count as free where over half of their orbital (or 35%, if that gives a whole number of them) lies on the host's few states nearest the edge, or nearly all on its nearest dozen, and the edge itself holds some. Two filled orbitals that share one such state evenly count as one. The plane waves reach 430 eV, with the PAW files Al_GW, Ga_d_GW and O_GW. The array folds host states near the conduction edge onto each other, and the dopant's self-consistent potential mixes them. The scattering potential is the root-mean-square matrix element between those that first become nearly level, about 1.91 eV from the edge and 0.86 Å⁻¹ apart, times the cell's volume. Where a second band is nearly level at the same wavevector, the mean includes the element with it too, which may be zero by symmetry. In the Born approximation the rate of scattering between them goes as its square. It isn't a mobility, and says nothing of scattering between other states. It's left out where the dopant mixes them strongly with further levels.", "known_error": "For 11 isovalent dopants in tetrahedral hosts and In₂O₃, HSE06's change of gap, with the lattice free, always had the measured sign, and a median error of 0.02 eV, or 18% (15 to 34% in the meta-GGAs). It missed our check on the differences between one host's dopants. In our tests on F in ZnO and Al in Si, a cutoff of 620 eV with finer grids moved the meta-GGAs' change of gap, Fermi level and mass by at most 1%. For Al in 54 atoms of Si, a finer k-mesh moved HSE06's by 3%, 1% and under 1%. The array's shape matters. For 147 dopants in two shapes of cell, scaled to one concentration, r²SCAN's change of gap differed by a median of 0.012 eV (28% of it), and for one in ten by over 0.04 eV, or more than its own size. ", "HSE06, a screened hybrid": {"k_mesh": "3×3×3, through Γ", "spin": "It was run without spin.", "outcome": "It gives no free carriers.", "undoped_gap_eV": 4.616, "gap_change_eV": 0.059, "conduction_edge": {"shift_eV": 0.079, "weight_kept_percent": 99, "on_the_dopant_percent": 1.4}, "valence_edge": {"shift_eV": 0.02, "weight_kept_percent": 98, "on_the_dopant_percent": 0.1}, "gap_between_the_cell's_filled_and_empty_bands_at_the_k_points_run_eV": 4.673, "conduction_band_at_the_level_that_one_electron_for_each_dopant_would_reach": {"slope_over_the_undoped_band's": 0.99, "with_only_the_seven_nearest_put_down_to_the_array": 0.98, "with_the_array's_own_slowing": 0.97, "weight_kept_percent": 98, "on_the_dopant_percent": 0.8, "mostly_in_its_shell": "s", "on_the_replaced_atom_when_undoped_percent": 3.2}, "scattering_potential_for_electrons_eV_ang3": 26.0}, "r²SCAN, a meta-GGA": {"k_mesh": "6×6×6, shifted off Γ", "spin": "It was run without spin.", "outcome": "It gives no free carriers.", "undoped_gap_eV": 3.513, "gap_change_eV": 0.066, "conduction_edge": {"shift_eV": 0.083, "weight_kept_percent": 99, "on_the_dopant_percent": 1.4}, "valence_edge": {"shift_eV": 0.016, "weight_kept_percent": 98, "on_the_dopant_percent": 0.1}, "gap_between_the_cell's_filled_and_empty_bands_at_the_k_points_run_eV": 3.577, "conduction_band_at_the_level_that_one_electron_for_each_dopant_would_reach": {"slope_over_the_undoped_band's": 0.99, "with_only_the_seven_nearest_put_down_to_the_array": 0.98, "with_the_array's_own_slowing": 0.97, "weight_kept_percent": 98, "on_the_dopant_percent": 0.7, "mostly_in_its_shell": "s", "on_the_replaced_atom_when_undoped_percent": 3.2}, "scattering_potential_for_electrons_eV_ang3": 26.0}, "TASK, a meta-GGA made for band gaps": {"k_mesh": "6×6×6, shifted off Γ", "spin": "It was run without spin.", "outcome": "It gives no free carriers.", "undoped_gap_eV": 4.581, "gap_change_eV": 0.074, "conduction_edge": {"shift_eV": 0.088, "weight_kept_percent": 99, "on_the_dopant_percent": 1.1}, "valence_edge": {"shift_eV": 0.015, "weight_kept_percent": 98, "on_the_dopant_percent": 0.1}, "gap_between_the_cell's_filled_and_empty_bands_at_the_k_points_run_eV": 4.652, "conduction_band_at_the_level_that_one_electron_for_each_dopant_would_reach": {"slope_over_the_undoped_band's": 0.99, "with_only_the_seven_nearest_put_down_to_the_array": 0.98, "with_the_array's_own_slowing": 0.97, "weight_kept_percent": 98, "on_the_dopant_percent": 0.6, "mostly_in_its_shell": "s", "on_the_replaced_atom_when_undoped_percent": 3.3}, "scattering_potential_for_electrons_eV_ang3": 30.0}, "LAK, a meta-GGA made for gaps and bonding": {"k_mesh": "6×6×6, shifted off Γ", "spin": "It was run without spin.", "outcome": "It gives no free carriers.", "undoped_gap_eV": 3.833, "gap_change_eV": 0.059, "conduction_edge": {"shift_eV": 0.077, "weight_kept_percent": 99, "on_the_dopant_percent": 1.4}, "valence_edge": {"shift_eV": 0.018, "weight_kept_percent": 97, "on_the_dopant_percent": 0.1}, "gap_between_the_cell's_filled_and_empty_bands_at_the_k_points_run_eV": 3.889, "conduction_band_at_the_level_that_one_electron_for_each_dopant_would_reach": {"slope_over_the_undoped_band's": 0.99, "with_only_the_seven_nearest_put_down_to_the_array": 0.98, "with_the_array's_own_slowing": 0.97, "weight_kept_percent": 98, "on_the_dopant_percent": 0.8, "mostly_in_its_shell": "s", "on_the_replaced_atom_when_undoped_percent": 3.3}, "scattering_potential_for_electrons_eV_ang3": 26.0}, "agreement": "The methods agree on the number of free carriers. At the undoped lattice the gap widens in HSE06, r²SCAN, TASK and LAK."}, "repeat_in_a_second_code": {"method": "This case was drawn to be run in PBEsol in both VASP and Quantum ESPRESSO 7.5 (PseudoDojo's norm-conserving potentials, at 90 Ry), on the same structure and k-points. That tests the programs and potentials, and not the functional or our unfolding, since both take VASP's weights. Nor are these strains predictions, as the atoms aren't at rest in PBEsol.", "gap_change_eV": {"VASP": 0.066, "Quantum ESPRESSO": 0.065, "difference_percent": -2}, "conduction_band's_slope_over_the_undoped_one's": {"VASP": 0.986, "Quantum ESPRESSO": 0.986, "difference_percent": 0}, "scattering_potential_for_electrons_eV_ang3": {"VASP": 23, "Quantum ESPRESSO": 23, "difference_percent": 0}, "linear_strain_over_the_dopants'_density_ang3": {"VASP": -0.92, "Quantum ESPRESSO": -0.91, "difference_percent": 1}}, "run_times": ["PBEsol bands of the doped cell in Quantum ESPRESSO (40 atoms): 234 s on 32 vCPUs (AMD EPYC).", "PBEsol bands of the undoped cell in Quantum ESPRESSO (40 atoms): 219 s on 32 vCPUs (AMD EPYC)."]}